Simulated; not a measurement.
{"formula": "Ni8Ga2Si", "space_group": "C2/m", "property": "optical response and colour of a metal", "method": {"name": "r²SCAN", "program": "dft", "known_error": "In our tests on 21 metals, its reflectance near 633 nm missed the measured one by 4 percentage points in the median, but by 19 to 28 in copper, TiN and AuAl₂, and in an earlier test by 38 in VN."}, "notes": ["The spectrum is that of independent particles, without local fields or spin–orbit coupling. The free electrons' damping isn't calculated, but taken as 0.1 eV. The transitions between bands are smeared by 0.1 eV, and their lifetimes, which would smooth peaks and dips, are left out.", "A reflectance is a flat surface's at normal incidence, and the colour is that of its mirror reflection in daylight. They and ε are means over polarisations. The film is free-standing and has that mean ε, and the sunlight is AM1.5G. The sphere is far smaller than the wavelength, and a value for a range is a mean over photon energy.", "The lowest plasmon is taken as the first energy at which ε₁ rises through zero with an ε₂ under 2, or under 5 if that zero is sharp. The strongest peak of energy loss can lie far higher. Over 8 eV ε₁ often grazes zero, so the plasmon can be many eV wide, and another zero could have counted. Its energy hasn't been tested against measurement."], "values": {"unscreened_plasma_energy_of_free_electrons_eV": 4.43, "least_unscreened_plasma_energy_over_polarisations_eV": 4.02, "polarisation_of_plasmon_and_onset": "in the direction in which the crystal conducts best", "lowest_plasmon_eV": 18.31, "interband_onset_eV": null, "reflectance_percent": {"450 nm": 50, "550 nm": 59, "633 nm": 63, "650 nm": 64}, "permittivity_at_633_nm": {"ε1": -8.8, "ε2": 17}, "interband_ε2": {"0.5 eV": 73, "0.75 eV": 49, "1 eV": 39, "1.25 eV": 33, "1.5 eV": 25, "2 eV": 16, "3 eV": 8.2, "5 eV": 8.5}, "plasmonic_quality_−ε1/ε2_at_633_nm": 0.52, "colour_CIELAB": {"L*": 81, "a*": 0, "b*": 8, "C*": 8}, "sunlight_absorbed_by_an_opaque_piece_percent": 36, "daylight_through_a_10_nm_film_percent": 29, "width_of_hyperbolic_range_eV": 0.0, "absorption_of_a_small_sphere_in_water_um2_per_um3": {"400 to 700 nm": 23, "700 to 1350 nm": 4.6}, "mean_interband_ε2_from_800_to_2500_nm": 41}, "structure": {"cell": {"a": 12.551, "b": 3.638, "c": 5.482, "beta": 105.6}, "sites": [["Ni", "4i", 0.0897, 0, 0.449], ["Ni", "4i", 0.1737, 0, 0.916], ["Ni", "4i", 0.358, 0, 0.8103], ["Ni", "4i", 0.4615, 0, 0.2668], ["Ga", "4i", 0.2819, 0, 0.3458], ["Si", "2a", 0, 0, 0]], "relaxed_in": "r²SCAN", "starting_structure": "a calculated one from the Alexandria database"}, "ground_state": {"method": "r²SCAN", "program": "dft", "energy_above_hull_meV_per_atom": 70, "magnetic_order": "none"}, "notes_on_the_results": {"notes": ["The free electrons' plasma energy is 4.43 eV (4.9 along c, 4.3 perpendicular to the bc plane and 4.0 along b). The plasmon is given for light polarised in the direction in which the crystal conducts best. That polarisation's ε₁ first rises through zero at 3.67 eV, but with an ε₂ of 7.2 that is too damped to count as a plasmon. The lowest zero that is sharp, or has little loss, is the plasmon at 18.31 eV.", "Up to 8 eV, the mean ε₂ of the transitions between bands has a local peak of 9.9 at 5.4 eV. For light polarised in the direction in which the crystal conducts best, the ε₂ of the transitions between bands is already over 1 at 0.3 eV, the lowest energy that is looked at, so no onset is given. A clear window, in which it stays under 1 just above the plasmon, is looked for only where the plasmon lies under 5 eV.", "At 633 nm, depending on the polarisation, the reflectance runs from 62 to 65%, a contrast of 3 points.", "The absorption of a small sphere of it in water has no strong, clear peak between 0.5 and 5 eV. The sphere's plasmon needs ε₁ near −3.5 and a small ε₂.", "From 3.16 eV to 3.83 eV, ε₁ is negative for one polarisation and positive for another, and that is the widest of several such stretches. But to count as hyperbolic it has to be larger in size than ε₂ in both, and no such range is 0.05 eV wide. Within that stretch it comes nearest at 3.43 eV, where ε is −0.88 + 7.9i at 6° from a and 0.83 + 7.3i along b."]}, "run_times": {"this_property": ["r²SCAN single point with independent-particle optics (11 atoms, 540 k-points, 270-point k-mesh for the optics, 171 bands, k·p interpolation between the k-points): 62 s on 16 vCPUs (AMD EPYC)."]}}